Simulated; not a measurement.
{"formula": "PbFeO(BO3)", "space_group": "Pnma", "property": "magnetic ordering temperature, exchange couplings and magnons", "method": {"name": "r²SCAN+U (U = 2.5 eV on Fe) fit to collinear orders' energies, with a classical Monte Carlo", "program": "The DFT code and UppASD 6.0.2", "known_error": "On oxides and fluorides with a U it was mostly too low, and came within a quarter of the measured ordering temperature for 7 of 9 in our first test but only 1 of 11 in a second, where it gave 0.1 to 2 times the measured one, and it was far too high for a ferromagnetic iodide."}, "notes": ["The couplings are from the energies of collinear orders, with the relaxed crystal held. 14 runs were made, in cells of up to 56 atoms. The k-meshes have 16 to 36 points.", "The magnons are from linear spin-wave theory without anisotropy.", "The Curie–Weiss temperature is much rougher than an ordering temperature, and can have the wrong sign where couplings compete.", "A coupling's neighbours are the number of such pairs that an atom of its first site has, on average.", "With the same couplings, quantum spins S would have mean-field and Curie–Weiss temperatures (S + 1)/S times as large as these classical ones.", "With a U the couplings and magnons may still be too strong. Classical spins order too low, which can hide that in the temperature.", "The values leave out spin–orbit coupling.", "The remaining notes are on the crystal's structure and ground state.", "In our tests on oxides, the gap in r²SCAN with a U missed measured ones by 0.5 eV on average, and was about as often too wide as too narrow.", "r²SCAN+U can choose the wrong magnetic order, or give one to a crystal that really has none."], "values": {"neel_temperature_K": 106, "mean_field_temperature_K": 156, "curie_weiss_temperature_K": -163, "model_keeps_the_order": true, "magnon_bandwidth_meV": 16, "fastest_magnon_speed_km_per_s": 7.3, "slowest_magnon_speed_km_per_s": 5.5, "mean_spins_with_what_they_induce_μB": {"Fe": 5.0}, "chief_couplings": [{"pair": "Fe–Fe", "distance_Å": 3.0, "neighbours": 2, "spins": "opposed", "J_meV": -12.3}, {"pair": "Fe–Fe", "distance_Å": 6.01, "neighbours": 2, "spins": "parallel", "J_meV": -0.33}, {"pair": "Fe–Fe", "distance_Å": 6.24, "neighbours": 4, "spins": "opposed", "J_meV": -3.4}, {"pair": "Fe–Fe", "distance_Å": 6.24, "neighbours": 4, "spins": "opposed", "J_meV": -0.7}, {"pair": "Fe–Fe", "distance_Å": 7.13, "neighbours": 2, "spins": "parallel", "J_meV": -0.11}]}, "structure": {"cell": {"a": 7.125, "b": 6.01, "c": 8.301}, "sites": [["Pb", "4c", 0.0704, 0.25, 0.3584], ["Fe", "4a", 0, 0, 0], ["B", "4c", 0.2801, 0.25, 0.7677], ["O", "4c", 0.1802, 0.25, 0.9098], ["O", "4c", 0.3981, 0.25, 0.382], ["O", "8d", 0.168, 0.5513, 0.1969]], "relaxed_in": "r²SCAN+U (U = 2.5 eV on Fe)", "starting_structure": "a measured one from the Crystallography Open Database"}, "ground_state": {"method": "r²SCAN+U", "program": "dft", "energy_above_hull_meV_per_atom": 0, "magnetic_order": "antiferromagnetic"}, "notes_on_the_results": {"notes": ["They are fitted to E = −Σ J e·e over pairs of unit vectors, so a positive J favours parallel spins. There are 6 couplings, out to 7.1 Å, which take in those of longer bonds. Of the couplings, 1 is too small to tell from none, and taken as none. The fit misses the energies by 0.08 meV per spin, where those energies span 41 meV per spin.", "All of one atom's couplings add up to: Fe +40.3 meV. In such a sum each counts as positive where it favours this order. In the model, parallel spins lie 41 meV per spin above this order, with the structure held.", "In the model this order is stable against every small turn, so no spiral, canting or other order lies lower."]}, "run_times": {"this_property": ["r²SCAN+U single point, 13 runs (spin-polarised): from 12 s (28 atoms, 36 k-points) to 40 s (56 atoms, 3×3×3 k-mesh) on 16 vCPUs (AMD EPYC), summing to 4.8 min.", "r²SCAN+U single point (28 atoms, 36 k-points, spin-polarised): 41 s on 4 vCPUs (AMD EPYC).", "UppASD, classical Heisenberg Monte Carlo temperature scan with the model's ground state and spin waves (4 spins and 28 couplings per cell, supercells of some thousands of spins): 27 s on 16 vCPUs (AMD EPYC).", "Together these used 88 vCPU-minutes."]}}